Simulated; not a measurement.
{"formula": "UO2(NO3)2·6H2O", "space_group": "Cmc2_1", "property": "band gap", "method": {"name": "HSE06, without phonons or spin–orbit coupling, but for the values that name the coupling", "program": "dft", "known_error": "In our tests on crystals of molecules or rare-gas atoms, HSE06's gap was 2 to 4.6 eV narrower than our G₀W₀'s and 3.8 narrower than one measured band gap, though 0.3 above one edge of absorption."}, "notes": ["The nitrate ion also absorbs light near 4.1 eV, by an excitation within the ion, which a band gap leaves out (in water at 303 nm: Holliman et al., 2017, Sci. Rep. 7, 11105).", "The change that spin–orbit coupling makes to the gap is from HSE06 made self-consistent with it.", "Coordinates of k are in the reciprocal axes of the conventional cell."], "structure": {"cell": {"a": 12.788, "b": 7.8, "c": 11.076}, "sites": [["N", "4a", 0, 0.0106, 0], ["N", "4a", 0, 0.2914, 0.296], ["H", "8b", 0.1309, 0.2923, 0.5802], ["H", "8b", 0.1303, 0.0507, 0.241], ["H", "8b", 0.2005, 0.1006, 0.6933], ["H", "8b", 0.2307, 0.3174, 0.9797], ["H", "8b", 0.2308, 0.4293, 0.8562], ["H", "8b", 0.236, 0.3605, 0.6401], ["U", "4a", 0, 0.3659, 0.9121], ["O", "4a", 0, 0.1416, 0.525], ["O", "4a", 0, 0.1463, 0.2511], ["O", "4a", 0, 0.2742, 0.7659], ["O", "4a", 0, 0.4581, 0.059], ["O", "8b", 0.084, 0.0947, 0.9855], ["O", "8b", 0.0839, 0.3676, 0.3207], ["O", "8b", 0.1862, 0.3749, 0.9185], ["O", "8b", 0.2033, 0.2639, 0.5956], ["O", "8b", 0.2023, 0.0112, 0.2357]], "relaxed_in": "r²SCAN+rVV10", "starting_structure": "a calculated one from the Materials Project"}, "values": {"band_gap_eV": 4.82, "gap_type": "direct", "valence_top_at": "Γ", "conduction_bottom_at": "Γ", "least_direct_gap_eV": 4.82, "band_gap_with_spin_orbit_eV": 4.61, "least_direct_gap_with_spin_orbit_eV": 4.61}, "ground_state": {"method": "r²SCAN+rVV10", "program": "dft", "energy_above_hull_meV_per_atom": 0, "band_gap_eV": 2.96, "band_gap_with_spin_orbit_eV": 2.63, "magnetic_order": "none"}, "notes_on_the_results": {"notes": ["The conduction bands are as low at the zone-boundary point k = (0.5, 0.5, 0), to within 0.01 eV.", "A uranyl group also absorbs light from about 2.5 eV (Skrodzki et al., 2018, Sci. Rep. 8, 11629), by an excitation within the group, which a band gap leaves out."]}, "run_times": {"this_property": ["HSE06 single point with band energies, 2 runs (58 atoms): 3.3 min (18 k-points, bands at 4 k-points) and 4.3 min (12 k-points, bands at 2 k-points) on 16 vCPUs.", "HSE06+SOC single point with band energies (58 atoms, 12 k-points, bands at 2 k-points): 2.6 h on 8 vCPUs (Intel Xeon).", "Together these used 23 vCPU-hours."]}}